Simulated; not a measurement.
{"formula": "Hf3O3N2", "space_group": "Cmcm", "property": "self-trapping of a carrier as a small polaron", "of": {"carrier": "electron"}, "method": {"name": "r²SCAN supercell at one k-point, searched from several distortions in PBEsol, with the carrier's self-interaction avoided by taking its energy from an orbital of the distorted, neutral cell and its forces from a run with a twentieth of it, and corrected for the cell's size", "program": "VASP 6.6.1, with our DFT code for the permittivities, and pydefect 0.10.1 for the correction", "known_error": "In 34 cases in oxides and halides, of which only three were free holes, it agreed with measurement on whether a carrier traps itself."}, "notes": ["The values leave out spin–orbit coupling.", "The remaining notes are on the crystal's structure and ground state.", "The gap in r²SCAN is typically 20 to 30% too narrow, by our tests."], "caution": "Some of these results are doubtful; see the notes after them.", "values": {"trapping_energy_eV": null}, "structure": {"cell": {"a": 4.031, "b": 10.51, "c": 10.535}, "sites": [["Hf", "4c", 0, 0.1918, 0.25], ["Hf", "8f", 0, 0.1438, 0.5571], ["O", "4c", 0, 0.7519, 0.25], ["O", "8f", 0, 0.0436, 0.116], ["N", "8f", 0, 0.3008, 0.0789]], "relaxed_in": "r²SCAN", "starting_structure": "a calculated one from the Materials Project"}, "ground_state": {"method": "r²SCAN", "program": "our DFT code", "energy_above_hull_meV_per_atom": 25, "magnetic_order": "none"}, "notes_on_the_results": {"notes": ["The supercell has 80 atoms, and its images lie 10.5 Å apart. In that cell, at one mean-value k-point, away from Γ, VASP relaxed three starting distortions with PBEsol, and then with r²SCAN the two lowest that stayed localised. In r²SCAN, at that k-point, the undistorted cell's lowest empty orbital is 89% on Hf, 6% on N and 5% on O, counting only what lies within spheres about the atoms, which would miss much of it if it is s-like. The electron's level is the energy of the lowest empty orbital of the distorted, neutral cell.", "The numbers below aren't settled, and the electron may not be trapped at all, since it is spread over many atoms, and bound only by the correction for the cell's size.", "The electron may trap itself, but gains only 0.13 eV over a free one at the conduction-band bottom, which is within this method's error. Its level lies 0.60 eV below that edge, and the distortion costs 0.47 eV of that. But little of this electron lies on any one atom. Beside defects, such electrons came out up to 1 eV deeper than in HSE06, so it may really be free. In this small cell the electron is on the verge of spreading out, so these numbers are for the lowest-energy structure in which it stayed localised. The true polaron may be a little wider, with a slightly different energy, and its level's depth is less certain than usual.", "18% of its orbital is on one Hf, with 38% in all on three more Hf nearby. The first Hf's 3 bonds to O, of 2.06 to 2.31 Å, lengthen by between 0.00 and 0.05 Å, and its 3 bonds to N, of 2.11 to 2.18 Å, lengthen by 0.01 Å.", "These energies already include pydefect's correction for the cell's small size, mostly for the ions' polarisation beyond it. It lowers the electron's energy by 0.26 eV and deepens its level by 0.48 eV, but those parts depend on the supercell, and only the totals belong to the crystal. The correction uses a high-frequency permittivity of 4.6 to 5.5 by axis, and a static permittivity of 12 to 22 by axis.", "Other starting structures left the electron on and around one Hf (one with 3 N and 3 O neighbours) but with another distortion, 0.01 eV higher (too little to tell which is truly lower).", "Hopping barrier: 0.01 eV, too small to resolve, since the electron's energy is about as low at a hop's midpoint as at its ends. The hop that was calculated, between equivalent sites, moves the centre of the pair 2.02 Å, as one Hf stays and takes a new partner. Tunnelling is left out. Hops by way of the other kinds of Hf site weren't calculated, and may be easier. In our one comparison with a measured barrier for an electron, in LiNbO₃, this method's was 0.26 eV too low.", "The remaining notes are on the crystal's structure and ground state.", "The crystal lies 25 meV per atom above another structure of this formula, one from our own calculations in space group Cmc2_1."]}, "run_times": {"this_property": ["Our DFT code, r²SCAN single point (16 atoms, 48 k-points): 7 s on 4 vCPUs (Intel Xeon).", "Our DFT code, r²SCAN DFPT Γ-point phonons, permittivity and Born charges with their ground state (16 atoms, 48 k-points, further k-points of its own for the field's response): 60 s on 16 vCPUs (AMD EPYC).", "pydefect, finite-size charge corrections, 8 runs: 2 to 3 s each on 4 vCPUs (AMD EPYC), summing to 20 s."]}}